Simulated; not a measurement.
{"formula": "Co2HfSi", "space_group": "Fm-3m", "property": "optical response and colour of a metal", "method": {"name": "r²SCAN", "program": "dft", "known_error": "In our tests on 21 metals, its reflectance near 633 nm missed the measured one by 4 percentage points in the median, but by 19 to 28 in copper, TiN and AuAl₂, and in an earlier test by 38 in VN."}, "notes": ["The spectrum is that of independent particles, without local fields or spin–orbit coupling. The free electrons' damping isn't calculated, but taken as 0.1 eV. The transitions between bands are smeared by 0.1 eV, and their lifetimes, which would smooth peaks and dips, are left out.", "A reflectance is a flat surface's at normal incidence, and the colour is that of its mirror reflection in daylight. They and ε are means over polarisations. The film is free-standing and has that mean ε, and the sunlight is AM1.5G. The sphere is far smaller than the wavelength, and a value for a range is a mean over photon energy. The dip is the lowest clear local minimum from 390 to 750 nm, and its place is only rough.", "These are the figures of the magnetic order that is given, and can change much with that order. The plasma energy and colour can be far off if the moments are false.", "The lowest plasmon is taken as the first energy at which ε₁ rises through zero with an ε₂ under 2, or under 5 if that zero is sharp. The strongest peak of energy loss can lie far higher. Over 8 eV ε₁ often grazes zero, so the plasmon can be many eV wide, and another zero could have counted. Its energy hasn't been tested against measurement.", "The remaining notes are on the crystal's structure and ground state.", "r²SCAN puts the magnetic metals Cr, Fe and Co too low in energy beside many of their compounds, so one that has been made can seem unstable, most of all where that element is among its competing phases.", "r²SCAN can give a metal moments that are too large, or that the real one lacks, and can choose the wrong order."], "values": {"unscreened_plasma_energy_of_free_electrons_eV": 3.2, "lowest_plasmon_eV": 19.68, "interband_onset_eV": null, "reflectance_percent": {"450 nm": 50, "550 nm": 47, "633 nm": 43, "650 nm": 42}, "permittivity_at_633_nm": {"ε1": 20, "ε2": 8.4}, "dip_in_reflectance": {"wavelength_nm": 410, "reflectance_percent": 44}, "interband_ε2": {"0.5 eV": 8.3, "0.75 eV": 6.3, "1 eV": 7.6, "1.25 eV": 9.3, "1.5 eV": 8.6, "2 eV": 9.0, "3 eV": 16, "5 eV": 18}, "colour_CIELAB": {"L*": 74, "a*": -4, "b*": -3, "C*": 5}, "sunlight_absorbed_by_an_opaque_piece_percent": 57, "daylight_through_a_10_nm_film_percent": 24, "absorption_of_a_small_sphere_in_water_um2_per_um3": {"400 to 700 nm": 6.5, "700 to 1350 nm": 3.3}, "mean_interband_ε2_from_800_to_2500_nm": 7.9}, "structure": {"cell": {"a": 5.919}, "sites": [["Co", "8c", 0.25, 0.25, 0.25], ["Hf", "4a", 0, 0, 0], ["Si", "4b", 0.5, 0.5, 0.5]], "relaxed_in": "r²SCAN", "starting_structure": "a calculated one from the Alexandria database"}, "ground_state": {"method": "r²SCAN", "program": "dft", "energy_above_hull_meV_per_atom": 70, "magnetic_order": "ferromagnetic"}, "notes_on_the_results": {"notes": ["The mean ε₁ first rises through zero at 0.69 eV, but with an ε₂ of 9.7 that is too damped to count as a plasmon. The lowest zero that is sharp, or has little loss, is the plasmon at 19.68 eV.", "Up to 8 eV, the mean ε₂ of the transitions between bands has local peaks of 9.3 at 1.3 eV, 24 at 2.6 eV and 21 at 4.3 eV. It is already over 1 at 0.3 eV, the lowest energy that is looked at, so no onset is given. A clear window, in which it stays under 1 just above the plasmon, is looked for only where the plasmon lies under 5 eV.", "Between 0.5 and 5 eV, a small sphere of it in water absorbs with its most prominent peak at 0.68 eV, where its cross-section for each volume is 6.8 μm² per μm³ and ε is −0.62 + 9.9i. By 5 eV that cross-section has risen further, to 29. The sphere's plasmon needs ε₁ near −3.5 and a small ε₂."]}, "run_times": {"this_property": ["r²SCAN single point with independent-particle optics (4 atoms, 16×16×16 k-mesh, 67 bands, k·p interpolation between the k-points, spin-polarised): 94 s on 4 vCPUs (Intel Xeon)."]}}